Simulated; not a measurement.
{"material": "amorphous SiO₂/largely crystalline HfO₂ with an oxide layer of 75% Sc and 25% Ta", "family": "dipole layers between amorphous silica and largely crystalline hafnia", "design": {"dopant": "Ta", "codopant": "Sc", "share": 75}, "added_cations_1e14_per_cm2": {"Sc": 5.44, "Ta": 1.81}, "method": "Learned potentials made this structure. NEP89 quenched the two films, and PET-MAD relaxed them, and then, with every mass set to 25 u, melted the middle of the stack at 5000 K, held it at 3200 K for 4.5 ps, cooled it to 1400 K in 9 ps and then to 100 K, and relaxed it. r²SCAN at 500 eV (PAW, Γ point, dipole correction) then relaxed it for up to 12 steps, towards 0.12 eV/Å. Atoms tagged 0 stayed where the potentials put them, and those tagged 2 moved as one body. The undoped stacks' and crystalline oxides' values were calculated beforehand in the DFT code, with the same PAW files. A threshold shift is the vacuum step of a blank, which is the same stack with a layer of HfO₂, less this stack's.", "check_against_measurements": "This method missed its check: for six elements, differences between mean shifts were 0.32 V off, where 0.25 was allowed and predicting no change gives 0.44. That supports a large change's direction, and not its size. The other quantities are unchecked. Measured with Sc alone, in other stacks: −0.05 V for a whole film of its oxide, with fixed charge taken out (Adachi et al., ECS Transactions 11(4), 157, 2007).", "limits": "There is no silicon channel, gate metal or fixed charge, and the layer was put at the interface by hand. The potentials have no explicit long-range electrostatics. PET-MAD's energies favour large dipoles more than r²SCAN's do, so it probably exaggerates differences between layers. The slab's free faces can set its gap. The melt's height is fixed by an assumed volume for each oxide, which the added thickness mostly repeats.", "note": "This is one small glass. Its step scatters from glass to glass by 0.6 to 1.2 V, depending on the layer, so only the mean of many is a prediction. A state's shares are as the DFT code divides it among the atoms, and another division would give other shares.", "zero_of_the_shifts": "The blank only adds HfO₂ to HfO₂, which should shift nothing, yet its vacuum step lies 0.26 ± 0.05 V from that of the stack with no layer, for an unknown cause. So the zero of these shifts is unsure by about that much, and those from the blank were mostly more negative than the measured ones. This layer's mean shift is negative from the blank and positive from the stack with no layer, so the calculation doesn't show which way it moves a threshold.", "threshold_shift_of_all_cells_V": {"mean": -0.131, "standard_error": 0.081, "cells": 126, "mean_from_the_stack_with_no_layer": 0.129}, "r2SCAN": {"vacuum_step_hafnia_less_silica_eV": 0.056, "slab_gap_eV": 3.706, "highest_filled_state_shares": {"O": 0.94, "Si": 0.01, "Hf": 0.02, "Sc": 0.03, "Ta": 0.0}, "lowest_empty_state_shares": {"O": 0.62, "Si": 0.35, "Hf": 0.01, "Sc": 0.02, "Ta": 0.0}, "threshold_shift_V": -0.83, "largest_force_left_eV_per_angstrom": 0.109, "dopants": {"Sc": {"effective_coordination_number": 5.4, "oxygen_bond_angstrom": 2.114, "share_of_its_oxygens_on_Si": 0.12, "share_of_its_oxygens_on_Hf": 0.79}, "Ta": {"effective_coordination_number": 6.3, "oxygen_bond_angstrom": 2.009, "share_of_its_oxygens_on_Si": 0.23, "share_of_its_oxygens_on_Hf": 0.77}}, "Si_O_Si_bridges": 44, "oxygens_on_one_Si": 7, "O_O_bonds": 0}, "structure_from_the_learned_potentials": {"cell_angstrom": [10.5, 10.5, 29.0], "elements": "O O O O O O Si O O O O Si O Si O O O O O O Si Si O O O Si O O Si Si O O Si O O O Si Si O O O Si O Si O Si O O O O O Si Si Si O O Si Si O Si O Si O Si O O O Si O O O Si O O O Hf O O O Hf Hf Hf O O O Hf Hf O O O O O O O O O O O Hf O O Hf O Hf O Hf O O Hf Hf O O Hf O O Hf Hf Hf O O O O O Hf Hf Hf O O O O O O Hf O O O Hf Hf O O Hf Hf O O Sc Sc O Sc O O O Sc Ta O Ta O Sc O O O O O O O Sc O", "tags": "1000110101101101010001000110101111010011010010111001100011011011001000101211222212112122121222211111122121122121211221122221211112122112111222121111111111111111111111", "positions_angstrom": [[10.289, 5.21, 12.616], [0.661, 9.747, 8.163], [6.392, 0.08, 5.898], [7.056, 6.276, 7.788], [9.617, 1.847, 11.711], [6.637, 4.39, 9.725], [3.548, 4.322, 8.41], [9.048, 0.602, 14.266], [1.014, 5.761, 5.54], [1.618, 9.389, 10.595], [5.845, 8.739, 13.355], [2.032, 4.522, 5.839], [4.456, 7.012, 11.692], [7.39, 9.117, 9.777], [0.21, 8.219, 6.045], [8.598, 2.143, 9.421], [8.786, 9.761, 6.888], [3.689, 5.367, 9.648], [6.623, 9.384, 8.312], [3.448, 2.837, 9.057], [7.683, 5.137, 8.719], [5.042, 8.505, 11.982], [4.848, 4.446, 7.441], [6.923, 8.059, 5.963], [3.56, 4.6, 5.187], [9.839, 6.815, 9.409], [5.065, 4.424, 11.744], [0.083, 6.417, 7.952], [1.519, 10.38, 9.34], [8.781, 2.547, 7.912], [7.178, 3.101, 16.207], [2.472, 5.37, 11.956], [2.001, 9.986, 12.064], [0.785, 9.536, 13.0], [0.452, 0.403, 5.785], [0.907, 3.6, 10.95], [10.4, 6.648, 6.341], [6.131, 1.59, 6.466], [0.546, 6.414, 10.459], [9.152, 3.468, 14.31], [1.228, 3.154, 5.39], [0.945, 5.168, 11.447], [7.602, 1.926, 7.025], [0.953, 1.858, 6.351], [8.805, 8.174, 9.56], [5.069, 4.354, 5.834], [8.745, 5.695, 9.784], [6.105, 8.687, 10.722], [6.958, 2.347, 11.412], [2.431, 1.623, 6.961], [10.278, 2.245, 7.405], [0.684, 1.997, 11.161], [8.253, 1.508, 10.838], [3.51, 1.493, 8.153], [5.62, 2.829, 5.514], [5.017, 1.381, 7.619], [9.039, 4.348, 13.075], [6.551, 3.935, 11.285], [8.871, 6.285, 5.855], [3.939, 5.544, 11.254], [0.772, 1.268, 9.722], [7.275, 6.494, 6.196], [7.698, 4.642, 12.259], [3.16, 3.991, 16.189], [2.263, 4.556, 7.451], [8.531, 4.134, 7.78], [7.944, 10.445, 10.585], [10.399, 9.663, 6.718], [6.222, 5.468, 5.441], [3.064, 0.186, 8.962], [4.134, 5.306, 16.382], [7.186, 9.444, 6.777], [2.296, 6.428, 18.106], [4.049, 10.228, 23.8], [4.012, 6.546, 20.126], [9.358, 7.607, 19.639], [9.286, 2.581, 21.799], [7.546, 7.788, 23.755], [7.552, 10.23, 23.803], [5.797, 3.829, 23.383], [5.925, 2.865, 19.697], [7.548, 1.17, 22.278], [0.712, 3.92, 19.316], [7.807, 3.75, 19.479], [4.047, 2.535, 23.75], [9.554, 2.754, 19.546], [4.052, 6.415, 22.277], [9.299, 0.051, 21.989], [4.053, 3.973, 19.991], [4.046, 4.978, 23.808], [2.446, 9.164, 17.907], [2.292, 2.575, 21.798], [0.552, 4.975, 23.813], [9.294, 7.829, 21.797], [5.801, 0.052, 21.986], [9.598, 3.669, 17.304], [5.748, 1.588, 18.123], [3.937, 7.868, 15.462], [2.348, 2.679, 19.659], [7.459, 6.965, 20.157], [5.772, 4.409, 18.275], [5.801, 9.08, 23.375], [5.794, 2.578, 21.795], [2.157, 7.922, 19.631], [7.547, 4.98, 23.812], [0.59, 5.119, 17.387], [9.403, 1.179, 18.232], [0.542, 2.533, 23.753], [9.296, 3.83, 23.387], [7.561, 0.173, 18.334], [5.8, 5.299, 21.993], [7.485, 1.273, 20.109], [7.549, 6.418, 22.283], [0.127, 9.079, 16.612], [2.947, 3.777, 17.855], [2.302, 9.077, 23.376], [0.552, 6.412, 22.28], [7.366, 9.83, 14.581], [4.441, 0.118, 16.511], [2.308, 7.824, 21.791], [7.541, 2.536, 23.756], [4.056, 7.786, 23.748], [9.3, 5.302, 22.001], [0.673, 0.046, 17.986], [4.048, 1.166, 22.275], [5.641, 7.91, 19.732], [0.588, 6.651, 20.223], [8.512, 8.893, 18.295], [0.623, 1.449, 20.163], [0.557, 7.783, 23.747], [0.378, 6.631, 16.096], [2.3, 5.297, 21.99], [9.3, 9.081, 23.381], [5.942, 9.593, 18.773], [3.861, 9.065, 19.957], [0.55, 10.224, 23.806], [5.645, 1.787, 16.001], [4.047, 0.034, 18.507], [4.092, 1.403, 20.123], [2.297, 0.049, 21.987], [0.548, 1.165, 22.28], [2.298, 3.828, 23.383], [1.643, 4.302, 15.803], [5.801, 7.827, 21.791], [8.92, 7.563, 16.424], [5.639, 6.932, 16.052], [6.85, 8.541, 15.943], [7.739, 4.621, 17.458], [0.316, 0.995, 16.041], [5.26, 6.924, 18.024], [2.082, 9.603, 15.062], [4.092, 9.686, 14.761], [4.11, 5.317, 18.52], [0.43, 9.079, 19.464], [0.09, 9.974, 14.804], [1.815, 1.168, 12.032], [2.033, 7.919, 16.296], [9.357, 6.235, 18.131], [3.606, 9.49, 12.34], [9.149, 8.631, 14.624], [2.32, 1.215, 18.228], [5.793, 0.649, 14.358], [7.551, 0.557, 16.338], [7.507, 6.062, 16.114], [9.035, 2.121, 15.867], [4.009, 2.831, 15.507]]}, "structure_after_r2SCAN": {"cell_angstrom": [10.5, 10.5, 29.0], "elements": "O O O O O O Si O O O O Si O Si O O O O O O Si Si O O O Si O O Si Si O O Si O O O Si Si O O O Si O Si O Si O O O O O Si Si Si O O Si Si O Si O Si O Si O O O Si O O O Si O O O Hf O O O Hf Hf Hf O O O Hf Hf O O O O O O O O O O O Hf O O Hf O Hf O Hf O O Hf Hf O O Hf O O Hf Hf Hf O O O O O Hf Hf Hf O O O O O O Hf O O O Hf Hf O O Hf Hf O O Sc Sc O Sc O O O Sc Ta O Ta O Sc O O O O O O O Sc O", "tags": "1000110101101101010001000110101111010011010010111001100011011011001000101211222212112122121222211111122121122121211221122221211112122112111222121111111111111111111111", "positions_angstrom": [[10.27, 5.101, 12.645], [0.661, 9.747, 8.163], [6.392, 0.08, 5.898], [7.056, 6.276, 7.788], [9.627, 1.759, 11.702], [6.65, 4.375, 9.727], [3.548, 4.322, 8.41], [9.105, 0.215, 14.217], [1.014, 5.761, 5.54], [1.651, 9.33, 10.562], [5.871, 8.435, 13.304], [2.032, 4.522, 5.839], [4.432, 6.942, 11.594], [7.415, 9.078, 9.76], [0.21, 8.219, 6.045], [8.613, 2.124, 9.415], [8.786, 9.761, 6.888], [3.659, 5.35, 9.641], [6.623, 9.384, 8.312], [3.448, 2.837, 9.057], [7.683, 5.137, 8.719], [5.066, 8.392, 11.928], [4.848, 4.446, 7.441], [6.923, 8.059, 5.963], [3.56, 4.6, 5.187], [9.858, 6.78, 9.426], [5.057, 4.358, 11.724], [0.083, 6.417, 7.952], [1.528, 10.356, 9.344], [8.781, 2.547, 7.912], [7.246, 2.641, 16.157], [2.466, 5.295, 11.973], [2.065, 9.908, 12.036], [0.878, 9.422, 12.97], [0.452, 0.403, 5.785], [0.908, 3.531, 10.966], [10.4, 6.648, 6.341], [6.131, 1.59, 6.466], [0.542, 6.342, 10.484], [9.181, 3.209, 14.252], [1.228, 3.154, 5.39], [0.932, 5.09, 11.483], [7.602, 1.926, 7.025], [0.953, 1.858, 6.351], [8.833, 8.147, 9.535], [5.069, 4.354, 5.834], [8.744, 5.681, 9.786], [6.148, 8.613, 10.693], [6.95, 2.285, 11.369], [2.431, 1.623, 6.961], [10.278, 2.245, 7.405], [0.697, 1.927, 11.178], [8.266, 1.463, 10.824], [3.51, 1.493, 8.153], [5.62, 2.829, 5.514], [5.017, 1.381, 7.619], [9.035, 4.21, 13.116], [6.554, 3.877, 11.281], [8.871, 6.285, 5.855], [3.919, 5.466, 11.248], [0.772, 1.234, 9.72], [7.275, 6.494, 6.196], [7.694, 4.536, 12.295], [3.194, 3.517, 16.128], [2.263, 4.556, 7.451], [8.531, 4.134, 7.78], [7.964, 10.404, 10.55], [10.399, 9.663, 6.718], [6.222, 5.468, 5.441], [3.064, 0.186, 8.962], [4.193, 4.812, 16.33], [7.186, 9.444, 6.777], [2.363, 5.942, 18.054], [4.116, 9.699, 23.753], [4.093, 6.021, 20.073], [9.424, 7.087, 19.593], [9.353, 2.052, 21.751], [7.613, 7.259, 23.707], [7.618, 9.702, 23.755], [5.864, 3.3, 23.335], [5.983, 2.366, 19.656], [7.615, 0.642, 22.23], [0.744, 3.382, 19.28], [7.872, 3.245, 19.425], [4.114, 2.006, 23.702], [9.594, 2.219, 19.543], [4.119, 5.886, 22.229], [9.366, -0.478, 21.941], [4.098, 3.455, 19.921], [4.113, 4.449, 23.761], [2.518, 8.675, 17.882], [2.359, 2.046, 21.75], [0.619, 4.446, 23.765], [9.361, 7.3, 21.75], [5.868, -0.477, 21.938], [9.66, 3.199, 17.206], [5.826, 1.094, 18.096], [4.002, 7.397, 15.415], [2.402, 2.174, 19.613], [7.527, 6.439, 20.101], [5.833, 3.901, 18.224], [5.868, 8.551, 23.327], [5.862, 2.05, 21.747], [2.222, 7.41, 19.59], [7.614, 4.451, 23.765], [0.659, 4.618, 17.337], [9.464, 0.676, 18.211], [0.609, 2.004, 23.706], [9.363, 3.301, 23.34], [7.627, -0.324, 18.286], [5.867, 4.77, 21.945], [7.56, 0.769, 20.068], [7.616, 5.889, 22.235], [0.204, 8.637, 16.592], [2.938, 3.322, 17.793], [2.369, 8.548, 23.328], [0.62, 5.883, 22.232], [7.438, 9.43, 14.559], [4.526, -0.361, 16.489], [2.375, 7.295, 21.743], [7.608, 2.008, 23.708], [4.123, 7.257, 23.701], [9.367, 4.774, 21.953], [0.739, -0.43, 18.003], [4.115, 0.637, 22.228], [5.715, 7.391, 19.685], [0.654, 6.132, 20.166], [8.578, 8.387, 18.248], [0.696, 0.903, 20.105], [0.624, 7.254, 23.699], [0.432, 6.16, 16.066], [2.367, 4.768, 21.942], [9.366, 8.553, 23.333], [6.019, 9.084, 18.744], [3.938, 8.54, 19.923], [0.617, 9.695, 23.758], [5.703, 1.336, 15.986], [4.123, -0.483, 18.488], [4.158, 0.889, 20.08], [2.364, -0.48, 21.939], [0.615, 0.636, 22.232], [2.365, 3.3, 23.335], [1.689, 3.839, 15.71], [5.868, 7.299, 21.743], [8.998, 7.105, 16.386], [5.701, 6.462, 16.003], [6.888, 8.078, 15.853], [7.817, 4.16, 17.43], [0.378, 0.57, 16.026], [5.329, 6.426, 17.968], [2.141, 9.12, 15.033], [4.164, 9.237, 14.763], [4.17, 4.814, 18.458], [0.496, 8.562, 19.428], [0.169, 9.584, 14.813], [1.852, 1.085, 12.001], [2.087, 7.443, 16.258], [9.423, 5.733, 18.078], [3.673, 9.4, 12.273], [9.233, 8.232, 14.597], [2.4, 0.724, 18.183], [5.874, 0.26, 14.331], [7.615, 0.096, 16.305], [7.589, 5.603, 16.062], [9.077, 1.727, 15.763], [4.044, 2.34, 15.478]]}, "run_times": ["melt and quench of 2 cells with the learned potential PET-MAD, 64 runs (166 atoms): 2,144 to 5,477 s each on 4 vCPUs (AMD EPYC, Intel Xeon).", "r²SCAN relaxation, 127 runs (166 atoms): 121 to 1,001 s each on 16 vCPUs (AMD EPYC, Intel Xeon).", "HSE06 single point, 4 runs (166 atoms): 422 to 528 s each on 16 vCPUs (AMD EPYC)."]}